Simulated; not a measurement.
{"formula": "C22H28MnN4O6", "space_group": "P-1", "property": "orbital make-up of the electronic states", "method": {"name": "r²SCAN+rVV10, with Löwdin's projections of the states", "program": "our DFT code", "known_error": "In our tests on 61 crystals, our DFT code and VASP agreed within 0.05 eV on a centre and 1 point on a share nine times in ten, but another choice of orbitals often changes a share by 10 to 60% of itself, and typically moves a centre by 0.1 eV, or by 0.3 for an early metal's d and 0.7 for a metal's p."}, "notes": ["Our DFT code projects the states on free atoms' orbitals, made orthogonal by Löwdin's method, and our own script averages over energy, so counts and shares are approximate.", "The remaining notes are on the crystal's structure and ground state.", "Without a U, the gap in r²SCAN+rVV10 of a compound with moments on an open d shell can be several times too narrow.", "r²SCAN+rVV10 can choose the wrong magnetic order, or give one to a crystal that really has none."], "caution": "The crystal's structure or ground state is in some doubt; see the notes after the results.", "values": {"filled_shells": null, "shares_of_the_band_edges_percent": null}, "structure": {"cell": {"a": 5.539, "b": 9.225, "c": 10.6, "alpha": 92.86, "beta": 93.92, "gamma": 101.02}, "sites": [["N", "2i", -0.0107, 0.2242, 0.0869], ["N", "2i", 0.1281, 0.4435, 0.1852], ["H", "2i", 0.0698, 0.387, 0.4257], ["H", "2i", 0.1386, 0.9358, 0.5234], ["H", "2i", 0.1854, 0.4579, 0.8562], ["H", "2i", 0.2009, 0.7613, 0.4799], ["H", "2i", 0.1832, 0.6522, 0.2707], ["H", "2i", 0.2393, 0.3341, 0.6347], ["H", "2i", 0.2323, 0.123, 0.8278], ["H", "2i", 0.3662, 0.7364, 0.9784], ["H", "2i", 0.3498, 0.277, 0.1837], ["H", "2i", 0.3762, 0.1677, 0.4174], ["H", "2i", 0.4075, 0.8609, 0.6914], ["H", "2i", 0.4651, 0.0607, 0.8823], ["H", "2i", 0.4397, 0.6147, 0.1958], ["H", "2i", 0.4788, 0.1244, 0.6564], ["Mn", "1a", 0, 0, 0], ["C", "2i", 0.1068, 0.5558, 0.8654], ["C", "2i", 0.191, 0.6924, 0.9261], ["C", "2i", 0.1819, 0.9216, 0.2664], ["C", "2i", 0.1784, 0.3091, 0.1543], ["C", "2i", 0.2587, 0.4371, 0.4582], ["C", "2i", 0.2849, 0.8785, 0.4962], ["C", "2i", 0.2942, 0.5678, 0.2551], ["C", "2i", 0.354, 0.4087, 0.5771], ["C", "2i", 0.3829, 0.9382, 0.3741], ["C", "2i", 0.403, 0.5286, 0.3801], ["C", "2i", 0.4866, 0.8992, 0.6043], ["O", "2i", 0.0345, 0.1378, 0.7144], ["O", "2i", 0.2461, 0.9699, 0.1604], ["O", "2i", 0.3276, 0.1062, 0.9077]], "relaxed_in": "r²SCAN+rVV10", "starting_structure": "a measured one from the Crystallography Open Database"}, "ground_state": {"method": "r²SCAN+rVV10", "program": "our DFT code", "energy_above_hull_meV_per_atom": 139, "magnetic_order": "ferromagnetic", "kind_of_order_is_decided_in_this_method": false}, "notes_on_the_results": {"notes": ["A run for this analysis departs from the ground state's: the energy differs by over 25 meV per atom, a moment differs by 4.00 μB and the gap between the same k-points is 1.85 eV in place of 2.12. So one of the two isn't converged, or they are in different states. For that reason its figures, which follow, don't count as the crystal's values. Filled states per atom, of the shells that this analysis covers, with their centre, and in brackets their mean energies around the 10% and the 90% mark: N 2p, 3.0 electrons at −6.08 eV (−9.86 to −3.57); H 1s, 0.6 electrons at −7.29 eV (−10.73 to −4.17); Mn 3d, 5.4 electrons at −0.93 eV (−4.39 to −0.03); C 2p, 2.6 electrons at −6.42 eV (−10.00 to −2.90); O 2p, 4.8 electrons at −5.42 eV (−9.37 to −2.77). Energies are from the valence-band top, and states are counted down to −12 eV. A shell may have gaps between its marks, and a little weight in a distant band can pull either one far out.", "A run for this analysis departs from the ground state's: the energy differs by over 25 meV per atom, a moment differs by 4.00 μB and the gap between the same k-points is 1.85 eV in place of 2.12. So one of the two isn't converged, or they are in different states. For that reason its figures, which follow, don't count as the crystal's values. States within 0.3 eV of the valence-band top: 89% Mn 3d, 5% O 2p, 2% C 2p and 2% N 2p. The highest filled state itself is 87% Mn 3d, 6% O 2p, 2% C 2p and 2% N 2p. States within 0.3 eV of the conduction-band bottom: 62% C 2p, 24% Mn 3d, 4% N 2p, 3% H 1s, 1% O 2p and 7% in other orbitals. The lowest empty state itself is 83% C 2p, 4% H 1s, 3% N 2p, 2% Mn 3d and 9% in other orbitals. The analysis covers only N 2p, H 1s, Mn 3d, C 2p and O 2p, so any other shell, such as the s of Mn, counts among the other orbitals, however large its part. The other spin's edge lies 1.88 eV below the top and 0.01 eV above the bottom. The top and the bottom have opposite spins.", "The remaining notes are on the crystal's structure and ground state.", "The magnetic order is undecided, since the lowest states are too close to rank with confidence."]}, "run_times": {"this_property": ["Our DFT code, r²SCAN+rVV10 single point with density of states, 2 runs (61 atoms, 360-point k-mesh for the density of states, spin-polarised): 10 min (96 k-points) and 11 min (45 k-points) on 16 vCPUs (AMD EPYC)."]}}